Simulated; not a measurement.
{"step": "Mo((CH3)3CN)(N(CH3)2)* → Mo((CH3)3CN)* + N(CH3)2*", "face": "Mo₅Si₃(110)", "about": "Part of a network of reactions for the thermal atomic layer deposition of Mo5Si3 on itself. The slab was cut from the crystal at rev-vdW-DF2's lattice (a = 9.661, c = 4.905 Å), and is 6.8 Å thick, with its lowest 39% of atoms held and Si outermost. In rev-vdW-DF2 it had the lowest surface energy of 18 endings of 3 low-index faces that aren't polar, each in its smallest cell, at chemical potentials midway between those of the film's equilibria with its two neighbouring solids. In rev-vdW-DF2's tests of this slab with Cl, CO and an adatom, a finer k-mesh than the energies' moved an energy of adsorption by up to 0.01 eV (0.7%), a wider cell (where the site was the same) by 0.010 eV (0.5%), and more held layers by 0.11 eV (5.8%), where the percentages are of those energies' mean size.", "method": "Plane-wave PAW DFT in our DFT code. rev-vdW-DF2 made the structures and vibrations, from starts that learned potentials proposed, and r²SCAN+rVV10, optB88-vdW and RPBE are single points on those structures. optB88-vdW is close kin to rev-vdW-DF2, so their agreement shows little, and RPBE has no dispersion, so it binds large fragments too weakly. A star marks what is adsorbed. Each fragment is alone in its cell on a clean face, where a film that grows is crowded and rough. Energies are electronic, with no zero-point energy unless they say so. The slab is Mo30Si24, with its lowest 21 atoms held, in a cell of 1.01 nm² by 25 Å, with a dipole correction. Its k-mesh is 2×2 shifted for structures and 3×3 for energies, which are extrapolated from a Gaussian smearing of 0.2 eV. Each energy had a search for lower electronic states. rev-vdW-DF2's also tested for a magnet, and the other methods have spin only where it found one. Wavenumbers are with the slab held still, so by the reduced mass the stretch of a bond to one of its atoms is too low, by up to about half where that atom is much the lighter. Reactants and products are each at their lowest found, and apart, from runs that aren't among those timed here. Atoms count as bonded within 1.22 times the sum of their covalent radii plus 0.1 Å, and hollows of different stacking aren't told apart.", "search": "The learned potential PET-MAD began 18 scans and 40 guesses with the bonds half made, and refined the lowest, which it also tried at 24 other places. Another learned potential climbed from 32 copies of the lowest tops. DFT tried 1 of the lowest paths, and a lower one may exist. Moves between sites and conformers are taken to be faster than the step. One calculator jumped between all these structures, which is the likely cause of any warning on its trajectory's energy.", "known_errors": ["Against 15 barriers of small molecules on Ru, Rh, Ir and NiAl, derived from measurements (three are those of functionals that match molecular beams, one of them RPBE), the mean absolute error was 0.41 eV (46% of the mean size) in rev-vdW-DF2, 0.50 (55%) in r²SCAN+rVV10, 0.35 (39%) in optB88-vdW and 0.16 (18%) in RPBE. On average rev-vdW-DF2 put the 7 from the gas 0.56 eV (77%) too low, the 5 splittings on the surface 0.29 eV (31%) too low and the 3 recombinations 0.28 eV (22%) too high. In rev-vdW-DF2, 29 differences between them of over 0.2 eV (0.87 on average) were 58% off, and 86% had the right sign. So rev-vdW-DF2 missed our pass mark (0.2 eV and 25%, with differences under 50% off and 85% right in sign). RPBE met it. Trends between faces are barely tested. No measured case had a halogen, a precursor or a large ligand, or was on Mo or a silicide.", "In all 26 whole reactions that were checked against tabulated enthalpies (of metal halides, carbonyls and RuO₄), all four methods put the way from the gaseous precursor to the film too far uphill, by a mean 1.6 to 1.9 eV a molecule (47% to 57% of the mean size). Their spread doesn't show this error, and how it's shared among the steps is unknown.", "A random 162 steps were searched again on PET-MAD alone, about three times as hard and from another seed. In rev-vdW-DF2 its top was over 0.1 eV lower (about 14% of a typical barrier) in 24, and that much higher in 11. Only 10 of the lower ones were converged saddles that lead to the products, and those were at most 0.5 eV lower.", "As a test of the program alone, VASP made r²SCAN+rVV10 single points on the same structures for 1099 steps of smaller fragments without spin. Its barriers differed from our DFT code's by a mean 0.004 eV (0.6% of their mean size), and by at most 0.03."], "outcome": "The top is a saddle that was converged on DFT's forces, with a negative curvature along its mode. DFT relaxations from its two sides gave the structures before and after it. Those could stop at 0.05 eV/Å, so either may be a shelf and no true minimum.", "top_above_the_reactants_eV": {"rev-vdW-DF2": 0.93, "r²SCAN+rVV10": 0.96, "optB88-vdW": 0.87, "RPBE": 0.54, "range": "0.42 eV, 51% of their mean size (0.09 eV without RPBE)"}, "reaction_energy_eV": {"rev-vdW-DF2": -0.05, "r²SCAN+rVV10": -0.03, "optB88-vdW": -0.08, "RPBE": -0.32, "range": "0.29 eV, 242% of their mean size (0.05 eV without RPBE)", "signs": "too near zero to tell"}, "rates": {"about": "By transition-state theory, at kT/h over the highest in free energy of the top and the two sides, with no tunnelling, diffusion or count of equivalent paths. Where two fragments meet, a constant is per site, and is to be multiplied by both coverages. The adsorbate's atoms vibrate harmonically on a rigid slab, with imaginary modes and those under 50 cm⁻¹ raised to that, which understates the entropy of what is loosely bound.", "°C": [200, 300, 400], "forward": {"rev-vdW-DF2_zero_point_change_to_the_top_eV": -0.01, "rev-vdW-DF2_prefactor_over_the_top_at_300_°C_per_s": "5.3e+13", "log10_rate_constant_per_s": {"rev-vdW-DF2": [3.8, 5.6, 6.9], "r²SCAN+rVV10": [3.5, 5.3, 6.6], "optB88-vdW": [4.4, 6.1, 7.3], "RPBE": [8.0, 9.0, 9.8], "range": [4.5, 3.7, 3.2], "range_without_RPBE": [0.9, 0.8, 0.7]}}, "backward": {"rev-vdW-DF2_zero_point_change_to_the_top_eV": -0.02, "rev-vdW-DF2_prefactor_over_the_top_at_300_°C_per_s": "9.9e+12", "log10_rate_constant_per_s": {"rev-vdW-DF2": [2.7, 4.5, 5.8], "r²SCAN+rVV10": [2.5, 4.4, 5.7], "optB88-vdW": [2.9, 4.7, 6.0], "RPBE": [4.0, 5.6, 6.7], "range": [1.5, 1.2, 1.0], "range_without_RPBE": [0.4, 0.3, 0.3]}}}, "in_rev-vdW-DF2": {"apart": {"Mo((CH3)3CN)(N(CH3)2)*": "Mo to 3 Mo and 3 Si; N to 2 Mo (×2)", "Mo((CH3)3CN)*": "Mo to 3 Mo and 3 Si; N to 2 Mo", "N(CH3)2*": "N to 2 Mo"}, "along_the_path": {"before": {"eV_against_the_top_on_the_structures_mesh": -0.62, "parting_Mo1–N20_Å": 2.25, "bonded": "Mo to 3 Mo and 3 Si; N to 2 Mo; N to 1 Si"}, "top": {"eV_against_the_top_on_the_structures_mesh": 0.0, "parting_Mo1–N20_Å": 3.27, "bonded": "Mo to 3 Mo and 3 Si; N to 2 Mo; N to 1 Si"}, "after": {"eV_against_the_top_on_the_structures_mesh": -0.05, "parting_Mo1–N20_Å": 3.65, "bonded": "Mo to 4 Mo and 3 Si; N to 2 Mo; N to 1 Si"}}, "at_the_top": {"bonds_to_the_slab_Å": {"Mo1–Si(s)": [2.33, 2.49, 2.87], "Mo1–Mo(s)": [2.5, 2.89, 3.37], "N15–Mo(s)": [2.1, 2.2], "N20–Si(s)": [1.78]}, "own_bonds_Å": {"C2–C6": 1.54, "C6–C7": 1.53, "C6–C11": 1.53, "Mo1–N15": 2.04, "C6–N15": 1.5, "C16–N20": 1.46, "N20–C21": 1.46}, "bader_charge_e": -1.12, "bader_charges_e": {"Mo1": 0.45, "C2": -0.04, "C6": 0.34, "C7": 0.01, "C11": 0.02, "N15": -1.16, "C16": 0.33, "N20": -1.39, "C21": 0.33}, "work_function_eV": {"clean": 4.92, "with_it": 3.64}, "d_band_centre_of_the_bonded_atoms_when_clean_eV": -0.35, "largest_move_of_a_slab_atom_Å": 0.36, "wavenumbers_cm-1": "86i 46 68 91 96 119 128 155 180 203 208 210 219 258 267 282 291 303 306 318 354 384 478 504 506 604 758 885 888 895 919 934 993 1002 1035 1069 1110 1147 1149 1192 1198 1230 1322 1334 1361 1382 1401 1407 1412 1415 1418 1427 1433 1438 1444 1449 1459 2783 2860 2866 2900 2921 2925 2930 2940 2987 2992 2995 2998 3001 3007 3012", "structure_Å": "Mo1 0.00 0.00 0.62; C2 -1.06 0.89 3.02; H3 -0.54 1.77 2.61; H4 -0.38 0.00 3.00; H5 -1.24 1.08 4.09; C6 -2.38 0.60 2.27; C7 -3.30 1.82 2.36; H8 -2.83 2.70 1.91; H9 -4.24 1.62 1.83; H10 -3.54 2.04 3.41; C11 -3.05 -0.61 2.92; H12 -3.22 -0.42 4.00; H13 -4.02 -0.82 2.44; H14 -2.42 -1.51 2.82; N15 -2.01 0.28 0.86; C16 3.10 1.61 2.79; H17 3.28 2.48 2.13; H18 3.96 1.51 3.47; H19 2.21 1.82 3.40; N20 2.93 0.40 2.01; C21 2.81 -0.78 2.86; H22 2.62 -1.68 2.25; H23 3.74 -0.95 3.44; H24 1.99 -0.66 3.58; Mo(s) 1.21 0.48 -1.96; Si(s) -0.28 -1.56 -1.09; Mo(s) -1.37 1.49 -0.85; Mo(s) -3.02 -0.59 -0.76; Si(s) 2.81 0.37 0.23; Si(s) 1.09 2.17 0.06"}}, "doubts": ["Some of these results are doubtful; see the notes after them."], "notes_on_the_results": {"doubts": ["Mo((CH3)3CN)(N(CH3)2)* has a ligand that touches its Mo only by another atom than the usual N, which is 3.25 Å away."]}, "run_times": ["a search for a fragment's poses with the learned potential PET-MAD (78 atoms): 721 s on 16 vCPUs (Intel Xeon).", "a search for a step's saddles with the learned potential PET-MAD (78 atoms): 1,093 s on 16 vCPUs (Intel Xeon).", "rev-vdW-DF2 search for a saddle and its ends in our DFT code, with the learned potential PET-MAD choosing the steps (78 atoms): 462 s on 16 vCPUs (AMD EPYC).", "rev-vdW-DF2 relaxation of a slab in our DFT code (54 atoms): 20 s on 16 vCPUs (AMD EPYC).", "rev-vdW-DF2 single point on a slab in our DFT code, with a search for lower electronic states, 3 runs (54 to 78 atoms): 17 to 836 s each on 16 vCPUs (AMD EPYC, Intel Xeon).", "r²SCAN+rVV10 single point on a slab in our DFT code, with a search for lower electronic states, 2 runs (54 to 78 atoms): 51 to 376 s each on 16 vCPUs (AMD EPYC, Intel Xeon).", "optB88-vdW single point on a slab in our DFT code, with a search for lower electronic states, 2 runs (54 to 78 atoms): 39 to 41 s each on 16 vCPUs (AMD EPYC, Intel Xeon).", "RPBE single point on a slab in our DFT code, with a search for lower electronic states, 2 runs (54 to 78 atoms): 28 to 41 s each on 16 vCPUs (AMD EPYC, Intel Xeon).", "searches for saddles and their ends with a learned potential, and not DFT (78 atoms): 12 s on one shared H100.", "rev-vdW-DF2 force constants of an adsorbate by finite differences in our DFT code, 4 runs (78 atoms): 425 to 533 s each on 16 vCPUs (AMD EPYC, Intel Xeon)."]}